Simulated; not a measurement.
{"formula": "AgScSeS", "space_group": "R3m", "property": "phonon spectrum", "method": {"name": "harmonic phonons by finite displacements in r²SCAN", "program": "The DFT code for the forces and phonopy 4.13 for the interpolation, with our own scripts for the force constants and sums", "known_error": "In our tests of r²SCAN on insulators without moments, the highest optical frequency at Γ, without any longitudinal shift, was typically 1.3% from the measured one (91 crystals) and the entropy at 298 K 1.2% (62), with nine in ten within about 6 and 4%, but one soft polar mode was 30% too low."}, "notes": ["The force constants are from frozen waves at 8 distinct wavevectors, on a superlattice that is at least 15 Å across.", "The LO–TO splitting is from Born charges and ε∞ found by perturbation theory with r²SCAN.", "The optical frequencies at Γ are without the shift of the longitudinal modes.", "The sums over the modes are given whether or not the crystal survives to each temperature, and leave out anharmonicity and thermal expansion.", "An instability between the calculated wavevectors could be missed, as could a weak one to a uniform strain.", "The Debye temperature is that of a Debye spectrum with the same mean frequency, and can lie far from the usual one, which rests on the sound waves.", "The dispersion's lines are in the reciprocal axes of the conventional cell, and run from Γ up to the wave that doubles the primitive cell. A point with * is interpolated, which is least sure for the lowest branches, and can make a real mode imaginary. At ζ = 0 the longitudinal modes have their shift for that direction.", "Wavevectors q are in the reciprocal axes of the conventional cell.", "The remaining notes are on the crystal's structure and ground state.", "r²SCAN puts Cu's and Ag's filled d levels too high, so such a compound's gap is typically 0.6 to 1.1 eV too narrow, and can close."], "values": {"has_imaginary_modes": false, "highest_frequency_cm-1": 370, "optical_frequencies_at_gamma_cm-1": [50, 50, 145, 145, 151, 237, 237, 243, 344], "highest_longitudinal_frequency_at_gamma_cm-1": 370, "frequencies_at_zone_boundary_cm-1": {"q = (0, 0, 3/2)": [19, 19, 59, 59, 107, 116, 143, 143, 238, 238, 250, 369], "q = (0, 1/2, 1)": [29, 38, 88, 118, 119, 142, 146, 196, 237, 249, 267, 335], "q = (1/2, 0, 1/2)": [31, 41, 90, 115, 121, 147, 148, 191, 236, 248, 268, 329]}, "dispersion_cm-1": {"(ζ, 0, 0)": {"ζ = 0": [0, 0, 0, 50, 52, 145, 151, 161, 237, 243, 324, 344], "ζ = 3/8*": [31, 37, 83, 106, 122, 149, 157, 182, 232, 237, 282, 336], "ζ = 3/4": [31, 32, 76, 90, 111, 145, 146, 190, 221, 238, 287, 335], "ζ = 9/8*": [25, 32, 65, 66, 95, 128, 143, 166, 237, 237, 272, 356], "ζ = 3/2": [29, 38, 88, 118, 119, 142, 146, 196, 237, 249, 267, 335]}, "(ζ, ζ, 0)": {"ζ = 0": [0, 0, 0, 50, 52, 145, 151, 161, 237, 243, 324, 344], "ζ = 1/6*": [32, 34, 67, 102, 124, 141, 153, 187, 218, 246, 293, 336], "ζ = 1/4": [30, 40, 87, 115, 138, 148, 173, 181, 221, 257, 272, 328], "ζ = 1/3*": [28, 43, 85, 122, 138, 160, 179, 189, 216, 259, 265, 324], "ζ = 1/2": [29, 38, 88, 118, 119, 142, 146, 196, 237, 249, 267, 335]}, "(0, 0, ζ)": {"ζ = 0": [0, 0, 0, 50, 50, 145, 145, 154, 237, 237, 248, 370], "ζ = 3/8*": [8, 8, 32, 52, 52, 145, 145, 152, 237, 237, 248, 370], "ζ = 3/4*": [15, 15, 54, 54, 62, 143, 144, 144, 238, 238, 249, 370], "ζ = 9/8*": [18, 18, 57, 57, 88, 130, 143, 143, 238, 238, 249, 369], "ζ = 3/2": [19, 19, 59, 59, 107, 116, 143, 143, 238, 238, 250, 369]}}, "density_of_states": {"bin_width_cm-1": 20, "percent_of_modes": [0, 15, 3, 4, 7, 9, 5, 12, 5, 7, 2, 8, 6, 5, 3, 0, 7, 2, 0]}, "mean_frequency_cm-1": 161, "mean_frequency_by_element_cm-1": {"Ag": 65, "Sc": 196, "Se": 143, "S": 242}, "debye_temperature_of_the_mean_frequency_K": 310, "widest_gap_cm-1": 16, "branch_groups": [{"branches": 8, "range_cm-1": [0, 196], "kinetic_energy_percent": {"Ag": 36, "Se": 35, "Sc": 19}}, {"branches": 4, "range_cm-1": [212, 370], "kinetic_energy_percent": {"S": 56, "Sc": 37}}], "zero_point_energy_meV_per_atom": 30.0, "vibrational_free_energy_meV_per_atom": {"50 K": 29, "100 K": 23, "200 K": 0, "298 K": -34, "600 K": -181, "1000 K": -436}, "vibrational_entropy_J_per_K_mol_atoms": {"50 K": 6.7, "100 K": 15.3, "200 K": 28.6, "298 K": 37.7, "600 K": 54.5, "1000 K": 67.1}, "isochoric_heat_capacity_J_per_K_mol_atoms": {"50 K": 8.8, "100 K": 16.1, "200 K": 21.8, "298 K": 23.4, "600 K": 24.5, "1000 K": 24.8}, "isochoric_specific_heat_at_298_K_J_per_g_K": 0.355, "mean_on_site_force_constant_N_per_m": {"Ag": 44, "Sc": 117, "Se": 105, "S": 122}, "rms_displacement_along_one_axis_at_298_K_Å": {"Ag": 0.207, "Sc": 0.103, "Se": 0.103, "S": 0.098}, "rms_displacement_along_one_axis_at_0_K_Å": {"Ag": 0.06, "Sc": 0.049, "Se": 0.043, "S": 0.052}, "rms_displacement_by_axis_at_298_K_Å": {"Ag": {"c": 0.101, "perpendicular to c": 0.244}, "Sc": {"c": 0.109, "perpendicular to c": 0.1}, "Se": {"c": 0.106, "perpendicular to c": 0.102}, "S": {"c": 0.091, "perpendicular to c": 0.102}}}, "structure": {"cell": {"a": 3.856, "c": 20.85}, "sites": [["Ag", "3a", 0, 0, 0], ["Sc", "3a", 0, 0, 0.1557], ["Se", "3a", 0, 0, 0.4111], ["S", "3a", 0, 0, 0.8835]], "relaxed_in": "r²SCAN", "starting_structure": "a calculated one, made by putting other elements into a structure from the Materials Project or the Crystallography Open Database and relaxing it with the learned potential PET-OMat"}, "ground_state": {"method": "r²SCAN", "program": "dft", "energy_above_hull_meV_per_atom": 16, "magnetic_order": "none"}, "notes_on_the_results": {"notes": ["The zone's boundary is listed only where a wave doubles the cell. The softest mode there has 62% of its kinetic energy on Ag, 20% on Se and 11% on Sc, and moves the atoms mostly perpendicular to c. Ag moves furthest."]}, "run_times": {"this_property": ["r²SCAN single point, 29 runs: from 9 s (4 atoms, 256 k-points) to 32 s (8 atoms, 128 k-points) on 4 vCPUs (AMD EPYC), summing to 10 min.", "r²SCAN single point, 28 runs (16 atoms, 64 k-points): 11 to 21 s each on 16 vCPUs (AMD EPYC), summing to 7.5 min.", "r²SCAN DFPT permittivity and Born charges with their ground state (4 atoms, 196 k-points, further k-points of its own for the field's response): 15 s on 4 vCPUs (AMD EPYC 9R05).", "phonopy, phonon spectrum and thermal properties from given force constants (4 atoms): 2 s on 4 vCPUs (AMD EPYC).", "phonopy, phonon density of states from given force constants (4 atoms): 1 s on 4 vCPUs (AMD EPYC).", "phonopy, phonon dispersion from given force constants (4 atoms): 1 s on 4 vCPUs (AMD EPYC).", "Together these used 2.7 vCPU-hours."]}}